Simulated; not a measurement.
{"formula": "La3Mg2Pt3", "space_group": "P6_3/mcm", "property": "optical response and colour of a metal", "method": {"name": "r²SCAN", "program": "dft", "known_error": "In our tests on 21 metals, its reflectance near 633 nm missed the measured one by 4 percentage points in the median, but by 19 to 28 in copper, TiN and AuAl₂, and in an earlier test by 38 in VN."}, "notes": ["The spectrum is that of independent particles, without local fields or spin–orbit coupling. The free electrons' damping isn't calculated, but taken as 0.1 eV. The transitions between bands are smeared by 0.1 eV, and their lifetimes, which would smooth peaks and dips, are left out.", "A reflectance is a flat surface's at normal incidence, and the colour is that of its mirror reflection in daylight. They and ε are means over polarisations. The film is free-standing and has that mean ε, and the sunlight is AM1.5G. The sphere is far smaller than the wavelength, and a value for a range is a mean over photon energy. The dip is the lowest clear local minimum from 390 to 750 nm, and its place is only rough.", "r²SCAN misplaces the f levels of La, so the transitions from or to them are unreliable.", "The lowest plasmon is taken as the first energy at which ε₁ rises through zero with an ε₂ under 2, or under 5 if that zero is sharp. The strongest peak of energy loss can lie far higher. Over 8 eV ε₁ often grazes zero, so the plasmon can be many eV wide, and another zero could have counted. Its energy hasn't been tested against measurement."], "values": {"unscreened_plasma_energy_of_free_electrons_eV": 2.52, "polarisation_of_plasmon_and_onset": "none, as they are those of the mean ε", "lowest_plasmon_eV": 11.63, "interband_onset_eV": null, "reflectance_percent": {"450 nm": 39, "550 nm": 48, "633 nm": 59, "650 nm": 60}, "permittivity_at_633_nm": {"ε1": -6.5, "ε2": 13}, "dip_in_reflectance": {"wavelength_nm": 440, "reflectance_percent": 39}, "interband_ε2": {"0.5 eV": 67, "0.75 eV": 61, "1 eV": 52, "1.25 eV": 28, "1.5 eV": 20, "2 eV": 12, "3 eV": 11, "5 eV": 7.3}, "plasmonic_quality_−ε1/ε2_at_633_nm": 0.49, "colour_CIELAB": {"L*": 75, "a*": 6, "b*": 10, "C*": 11}, "sunlight_absorbed_by_an_opaque_piece_percent": 41, "daylight_through_a_10_nm_film_percent": 38, "width_of_hyperbolic_range_eV": 0.0, "absorption_of_a_small_sphere_in_water_um2_per_um3": {"400 to 700 nm": 22, "700 to 1350 nm": 5.4}, "mean_interband_ε2_from_800_to_2500_nm": 45}, "structure": {"cell": {"a": 8.589, "c": 6.029}, "sites": [["La", "6g", 0.2732, 0, 0.25], ["Mg", "4d", "1/3", "2/3", 0], ["Pt", "6g", 0.6063, 0, 0.25]], "relaxed_in": "r²SCAN", "starting_structure": "a calculated one from the Alexandria database"}, "ground_state": {"method": "r²SCAN", "program": "dft", "energy_above_hull_meV_per_atom": 61, "magnetic_order": "none"}, "notes_on_the_results": {"notes": ["The mean ε₁ first rises through zero at 0.48 eV, but with an ε₂ of 72 that is too damped to count as a plasmon. The lowest zero that is sharp, or has little loss, is the plasmon at 11.63 eV.", "The mean ε₂ of the transitions between bands is already over 1 at 0.3 eV, the lowest energy that is looked at, so no onset is given. A clear window, in which it stays under 1 just above the plasmon, is looked for only where the plasmon lies under 5 eV.", "At 633 nm, depending on the polarisation, it reflects 58% across c and 61% along c, a contrast of 3 points.", "The absorption of a small sphere of it in water has no strong, clear peak between 0.5 and 5 eV, but rises to 62 μm² per μm³ by 5 eV. The sphere's plasmon needs ε₁ near −3.5 and a small ε₂.", "From 2.31 eV to 3.45 eV, ε₁ is negative for one polarisation and positive for another, and that is the widest of several such stretches. But to count as hyperbolic it has to be larger in size than ε₂ in both, and no such range is 0.05 eV wide. Within that stretch it comes nearest at 2.72 eV, where ε is 1.6 + 8.0i across c and −1.8 + 12i along c."]}, "run_times": {"this_property": ["r²SCAN single point with independent-particle optics (16 atoms, 175 k-points, 317 bands, k·p interpolation between the k-points): 6.6 min on 4 vCPUs (Intel Xeon)."]}}